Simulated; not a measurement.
{"formula": "BiB3S6", "space_group": "P1", "property": "refractive index and optical absorption", "method": {"name": "r²SCAN by independent particles, moved to HSE06's gap, without excitons, local fields, phonons or spin–orbit coupling", "program": "dft", "known_error": "In our tests on 54 crystals with direct gaps over 1.2 eV, it missed the refractive index measured below the gap by 3% on average, while Abbe numbers were about a quarter too high, and absorption near the edge was often only half the measured."}, "notes": ["If p, d or f levels of Bi form a band edge, spin–orbit coupling mixes them, which can brighten a weak or forbidden transition, though not one that parity forbids, and can shrink the spread between polarisations.", "The onsets share the error of HSE06's gap. In our tests on 56 compounds of Tl, Pb or Bi, HSE06 without spin–orbit coupling missed the measured gap by 0.5 eV on average, and was usually too wide.", "Coordinates of k are in the reciprocal axes of the conventional cell.", "The remaining notes are on the crystal's structure and ground state.", "Without spin–orbit coupling, the gap in r²SCAN of a compound of Pb, Bi or Po can be far wider than the real one, as it is in PbTe and Bi₂Te₃.", "With spin–orbit coupling a gap in r²SCAN is usually too narrow, so it needn't be nearer the real one than the gap without."], "caution": "Some of these results are doubtful; see the notes after them.", "structure": {"cell": {"a": 4.592, "b": 5.481, "c": 7.775, "alpha": 98.65, "beta": 92.38, "gamma": 114.33}, "sites": [["Bi", "1a", 0, 0, 0], ["B", "1a", 0.4475, 0.2428, 0.6632], ["B", "1a", 0.6951, 0.799, 0.5255], ["B", "1a", 1.0014, 0.3789, 0.3986], ["S", "1a", 0.0898, 0.0817, 0.461], ["S", "1a", 0.3509, 0.4125, 0.8664], ["S", "1a", 0.3748, 0.6493, 0.3341], ["S", "1a", 0.5479, 0.9527, 0.723], ["S", "1a", 0.7292, 0.2589, 0.1815], ["S", "1a", 0.8214, 0.5234, 0.5949]], "relaxed_in": "r²SCAN", "starting_structure": "a calculated one from the Open Quantum Materials Database"}, "values": {"refractive_index_at_long_wavelengths": 2.83, "electronic_permittivity": 8.04, "refractive_index_at_589_nm": 3.31, "refractive_index_at_589_nm_by_polarisation": {"at 18° from b": 3.06, "at 43° from c": 3.15, "at 47° from a": 3.67}, "birefringence_at_long_wavelengths": 0.196, "birefringence_at_589_nm": 0.61, "abbe_number": null, "onset_of_direct_absorption_at_1_per_μm_eV": 2.06, "onset_above_band_gap_eV": 0.3, "onset_of_direct_absorption_at_10_per_μm_eV": 2.43, "direct_absorption_at_589_nm_per_μm": 1.6, "efficiency_of_an_ideal_solar_cell_0.5_μm_thick_by_direct_absorption_percent": 17.6}, "ground_state": {"method": "r²SCAN", "program": "dft", "energy_above_hull_meV_per_atom": 92, "magnetic_order": "none"}, "notes_on_the_results": {"notes": ["Every transition is moved up by 0.50 eV, which makes the least direct gap 2.02 eV, as in HSE06. The band gap in HSE06 is 1.76 eV, and without phonons nothing is absorbed between the two.", "The transition across r²SCAN's least direct gap, at a point near k = (0.06, 0.07, 0.22), is weak: its Kane energy 2|p|²/m is 0.30 eV, as a mean over polarisations. The first transition at that point whose mean Kane energy is 1 eV or more lies 0.86 eV higher.", "Some polarisation reaches 1 per μm at 2.03 eV, and at 2.28 eV all of them do, a spread of 0.26 eV. The first polarisation lies at 61° from b and the last at 38° from c, 87° apart.", "Up to 9 eV, the mean ε₂, smoothed by 0.1 eV, has 5 peaks, of which the lowest in energy and the most prominent are 4.6 at 2.8 eV, 9.1 at 4.7 eV, 8.9 at 6.1 eV and 7.9 at 8.3 eV.", "Light of 589 nm lies above the direct gap, so the index there is the real part of a complex one, which we haven't tested and which can change fast with the wavelength. The mean index rises by 0.2744 from 656 to 486 nm, for an Abbe number of 8.4, which doesn't count, since the crystal absorbs at or near those wavelengths.", "Sunlight (AM1.5G) offers 20.7 mA/cm² above the band gap of 1.76 eV, of which a film 500 nm thick on a mirror, with no reflection at its front, absorbs 13.2 by direct transitions. With only the radiative loss of a perfect absorber with that gap, a film's efficiency would be 17.6%.", "Spin–orbit coupling, which is left out, narrows the least direct gap by 0.36 eV, and may move the onsets by as much. The absorption at 589 nm could then be much stronger. A solar cell's efficiency could be far from this one."]}, "run_times": {"this_property": ["HSE06 single point with band energies (10 atoms, 90 k-points, bands at 10 k-points): 24 s on 16 vCPUs (AMD EPYC).", "r²SCAN single point with independent-particle optics (10 atoms, 100 k-points, 50-point k-mesh for the optics, 66 bands, k·p interpolation between the k-points): 33 s on 4 vCPUs (AMD EPYC).", "r²SCAN single point with independent-particle optics (10 atoms, 100 k-points, 1 k-point for the optics, 16 empty bands): 21 s on 4 vCPUs (AMD EPYC).", "Together these used 10 vCPU-minutes."]}}